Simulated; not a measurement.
{"formula": "Fe7RhN2", "space_group": "Fm-3m", "property": "relaxed structure and formation energy", "method": {"name": "r²SCAN", "program": "dft", "known_error": "On magnetic metals in our tests, it missed measured formation enthalpies by 0.08 eV per atom and volumes by 2% on average. Its competing phases and elements may have used any of our builds. Put on one zero, their energies agreed within 0.13 meV per atom in nine of ten, but about one magnetic run in fifty ended in another state."}, "notes": ["A learned potential took the relaxation's first steps, and DFT finished it. No distortion of lower symmetry was looked for, except any that an order of spins or orbitals brings, so the crystal may be unstable against one.", "The hull is built from a list of measured and predicted phases of these elements, in the same method. Most of those were relaxed by a learned potential and then loosely by DFT, which in a few left the potential's cell as it was.", "In our tests the cohesive energies of 22 transition metals missed by 0.4 eV per atom on average, and a compound carries its elements' errors in proportion.", "The states at the Fermi level are averaged over about 0.1 eV.", "A label such as Fe1 counts that element's sites, in the structure's order.", "The formation energy is relative to ferromagnetic bcc Fe, fcc Rh and N₂ molecules.", "Our list of phases has no other structure of this formula, so none was compared.", "The calculation leaves out spin–orbit coupling, which is strong on Rh, and can change or remove the moments, and with them the order and any gap.", "r²SCAN can give a metal moments that are too large, or that the real one lacks, and can choose the wrong order."], "values": {"formation_energy_eV_per_atom": -0.097, "energy_above_hull_meV_per_atom": 36, "cohesive_energy_eV_per_atom": 4.86, "band_gap_eV": 0.0, "states_at_fermi_level_per_eV_per_atom": 0.56, "unenhanced_sommerfeld_coefficient_mJ_per_K2_per_mol_of_atoms": 1.32, "density_g_per_cm3": 7.82, "volume_Å3_per_atom": 11.09, "magnetic_order": "ferromagnetic", "kind_of_order_is_decided_in_this_method": true, "net_moment_μB_per_formula_unit": 20.08, "dimensions_of_bonding": 3, "is_polar": false, "nearest_neighbours_Å": {"Fe–N": 1.91, "Fe–Fe": 2.7, "Fe–Rh": 2.7}, "neighbours": {"Fe1": "12 Fe at 2.70 Å [cuboctahedron]", "Fe2": "2 N at 1.91 Å (180° apart), 10 Fe at 2.70 Å and 2 Rh at 2.70 Å", "Rh": "12 Fe at 2.70 Å [cuboctahedron]", "N": "6 Fe at 1.91 Å [NFe₆ octahedron]"}, "lowest_mixture_of_other_formulas": [{"formula": "Fe3Rh", "space_group": "P4/mmm", "share_of_atoms": 0.4, "formation_energy_eV_per_atom": -0.165, "structure_is_from": "Alexandria"}, {"formula": "FeN", "space_group": "F-43m", "share_of_atoms": 0.343, "formation_energy_eV_per_atom": -0.15, "structure_is_from": "the Materials Project"}, {"formula": "Fe8N", "space_group": "I4/mmm", "share_of_atoms": 0.257, "formation_energy_eV_per_atom": -0.06, "structure_is_from": "the Materials Project"}], "energy_above_that_mixture_meV_per_atom": 36}, "structure": {"cell": {"a": 7.626}, "sites": [["Fe", "4a", 0, 0, 0], ["Fe", "24d", 0, 0.25, 0.25], ["Rh", "4b", 0.5, 0.5, 0.5], ["N", "8c", 0.25, 0.25, 0.25]], "relaxed_in": "r²SCAN", "before_relaxation": {"source": "a calculated one, made by putting other elements into a structure from the Materials Project or the Crystallography Open Database and relaxing it with the learned potential PET-OMat", "space_group": "Fm-3m", "cell": {"a": 7.613}, "sites": [["Fe", "4a", 0, 0, 0], ["Fe", "24d", 0, 0.25, 0.25], ["Rh", "4b", 0.5, 0.5, 0.5], ["N", "8c", 0.25, 0.25, 0.25]]}}, "run_times": {"relaxation_and_ground_state": ["r²SCAN single point, 10 runs: from 6 s (10 atoms, 432 k-points, spin-polarised, light settings) to 26 s (20 atoms, 49 k-points, spin-polarised) on 4 vCPUs, summing to 2.1 min.", "r²SCAN single point, 6 runs (20 atoms, spin-polarised): from 11 s (216 k-points, light settings) to 24 s (500 k-points) on 16 vCPUs (AMD EPYC), summing to 92 s.", "r²SCAN relaxation, 6 runs (spin-polarised): from 9 s (10 atoms, 7×7×7 k-mesh, 6 steps) to 47 s (20 atoms, 500 k-points, 5 steps) on 16 vCPUs (AMD EPYC), summing to 3.1 min.", "r²SCAN single point (10 atoms, 432 k-points, spin-polarised, light settings): 3.5 min on 4 vCPUs (Intel Xeon).", "r²SCAN single point with band energies (10 atoms, 9×9×9 k-mesh, bands at 72 k-points, spin-polarised): 9 s on 16 vCPUs (AMD EPYC).", "Together these used 99 vCPU-minutes."]}}